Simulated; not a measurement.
{"formula": "NpIClF", "space_group": "R3m", "property": "band gap", "method": {"name": "HSE06, without phonons or spin–orbit coupling", "program": "dft", "known_error": "We have no test on such magnets, and in our tests on four magnetic dioxides of actinides HSE06 missed the measured gap by 0.3 eV on average."}, "notes": ["Spin–orbit coupling, which is left out, splits a partly filled f shell, and may change this gap markedly.", "Coordinates of k are in the reciprocal axes of the conventional cell.", "The remaining notes are on the crystal's structure and ground state.", "A partly filled 5f shell has several states in r²SCAN, and a calculation can end in one that is up to 0.1 eV per atom above the lowest, with another gap and another ranking of the magnetic orders.", "The ground state's moments on neptunium are the spins alone, without the orbital moments that spin–orbit coupling brings. The real moments on neptunium, and their order, may be quite different, or they may vanish.", "r²SCAN puts the filled 5f levels of neptunium too high and the empty ones too low, so the real gap may be much wider than r²SCAN's, as it was by 1.5 to 2 eV in our tests of three dioxides.", "r²SCAN+rVV10 can choose the wrong magnetic order, or give one to a crystal that really has none."], "caution": "The crystal's structure or ground state is in some doubt; see the notes after the results.", "values": {"band_gap_eV": 3.51, "gap_type": "direct", "valence_top_at": "zone-boundary point k = (0, 0, 1.5)", "conduction_bottom_at": "zone-boundary point k = (0, 0, 1.5)", "least_direct_gap_eV": 3.51, "band_gap_with_spin_orbit_eV": null}, "structure": {"cell": {"a": 4.17, "c": 21.192}, "sites": [["Np", "3a", 0, 0, 0], ["I", "3a", 0, 0, 0.4389], ["Cl", "3a", 0, 0, 0.254], ["F", "3a", 0, 0, 0.667]], "relaxed_in": "r²SCAN+rVV10", "starting_structure": "a calculated one from the Alexandria database"}, "ground_state": {"method": "r²SCAN+rVV10", "program": "dft", "energy_above_hull_meV_per_atom": 0, "band_gap_eV": 1.98, "band_gap_with_spin_orbit_eV": 1.76, "magnetic_order": "ferromagnetic", "kind_of_order_is_decided_in_this_method": false}, "notes_on_the_results": {"notes": ["Both edges belong to the majority spin.", "HSE06 with spin–orbit coupling isn't set up here for magnets. The change that the coupling makes in r²SCAN+rVV10 would leave a gap of 3.29 eV, but what it does to this partly filled shell there needn't hold in HSE06.", "The remaining notes are on the crystal's structure and ground state.", "The magnetic order is undecided, since the lowest states are too close to rank with confidence."]}, "run_times": {"this_property": ["HSE06 single point with band energies, 2 runs (4 atoms, 64 k-points, bands at 6 k-points, spin-polarised): 60 to 79 s each on 16 vCPUs (Intel Xeon).", "PBEsol+U single point, 2 runs (4 atoms, 36 k-points, spin-polarised): 6 to 9 s each on 4 vCPUs (Intel Xeon).", "PBEsol+U search for the lowest filling of the orbitals (4 atoms, 36 k-points, spin-polarised, light settings): 17 s on 4 vCPUs (Intel Xeon).", "Together these used 39 vCPU-minutes."]}}